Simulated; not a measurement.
{"formula": "Pd2Cu2Au", "space_group": "C2/m", "property": "orbital make-up of the electronic states", "method": {"name": "r²SCAN, with Löwdin's projections of the states", "program": "our DFT code", "known_error": "In our tests on 61 crystals, our DFT code and VASP agreed within 0.05 eV on a centre and 1 point on a share nine times in ten, but another choice of orbitals often changes a share by 10 to 60% of itself, and typically moves a centre by 0.1 eV, or by 0.3 for an early metal's d and 0.7 for a metal's p."}, "notes": ["Our DFT code projects the states on free atoms' orbitals, made orthogonal by Löwdin's method, and our own script averages over energy, so counts and shares are approximate.", "A shell's centre is the mean energy of the middle 80% of its filled states, over all its element's atoms, and its marks are the means around their 10% and 90% points. Its count includes its share of the bonds, so a formally empty shell has one too.", "Energies are from the Fermi level, and states are counted down to −12 eV. A shell may have gaps between its marks, so its centre is a mean and needn't be a level. Weight in a distant band can pull a mark far out, and the centre too.", "Densities of states are of both spins, and are converged to about 5%, except beside narrow peaks and in dips. Those at the Fermi level are averaged over about 0.1 eV, so beside a steep edge they take in its tail.", "The rest of the states lies in shells that aren't named, such as most elements' outer s, or in no orbital, as between the atoms. Most metals' empty p shells aren't projected on, so their neighbours' counts and shares take in part of that weight.", "These states are calculated without spin–orbit coupling, which would split Au 5d."], "values": {"filled_shells": {"Pd 4d": {"electrons_per_atom": 9.5, "centre_eV": -2.54, "lower_mark_eV": -5.0, "upper_mark_eV": -0.7}, "Cu 3d": {"electrons_per_atom": 9.8, "centre_eV": -2.26, "lower_mark_eV": -3.9, "upper_mark_eV": -1.1}, "Au 5d": {"electrons_per_atom": 9.7, "centre_eV": -4.51, "lower_mark_eV": -5.7, "upper_mark_eV": -1.7}}, "states_at_the_fermi_level_per_eV_per_atom": 0.3, "mean_states_per_eV_per_atom_in_ranges_from_the_fermi_level": {"−1.5 to 0 eV": 1.55, "−0.3 to 0 eV": 0.29, "0 to 0.3 eV": 0.31, "0 to 1.5 eV": 0.29}, "shares_at_the_fermi_level_percent": {"Pd 4d": 42, "Cu 3d": 13, "Au 5d": 6, "the rest": 39}, "states_at_the_fermi_level_per_eV_per_atom_of_its_element": {"Pd 4d": 0.32, "Cu 3d": 0.098, "Au 5d": 0.096}}, "structure": {"cell": {"a": 8.318, "b": 3.917, "c": 5.819, "beta": 131.7}, "sites": [["Pd", "4i", 0.2025, 0, 0.6169], ["Cu", "4i", 0.4071, 0, 0.2122], ["Au", "2a", 0, 0, 0]], "relaxed_in": "r²SCAN", "starting_structure": "a calculated one from the Alexandria database"}, "ground_state": {"method": "r²SCAN", "program": "our DFT code", "energy_above_hull_meV_per_atom": 26, "magnetic_order": "none"}, "notes_on_the_results": {"notes": ["Within 1.5 eV of the Fermi level the density of states, per eV and atom and averaged over about 0.1 eV, is highest (2.57) at −1.25 eV. Within 1.5 eV of the Fermi level it is lowest (0.27) at +1.40 eV."]}, "run_times": {"this_property": ["Our DFT code, r²SCAN single point with density of states (5 atoms, 11×11×11 k-mesh, 20×20×20 k-mesh for the density of states): 41 s on 16 vCPUs (AMD EPYC)."]}}